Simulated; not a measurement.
{"formula": "PtO2N2", "space_group": "R-3m", "property": "effective masses", "method": {"name": "r²SCAN+rVV10 without spin–orbit coupling or phonons, as the bare bands' conductivity masses, averaged over each edge's carriers at 300 K", "program": "The DFT code and BoltzTraP2 26.3.1"}, "notes": ["A carrier's mass is the harmonic mean over directions.", "The distance to the next band is the least at one k-point, among the states within 0.1 eV of the edge.", "Spin–orbit coupling on its heavy atoms can change the masses markedly.", "Values are capped at 50 mₑ. A heavier mass is only rough, and the interpolation's noise can make it far too light.", "Coordinates of k are in the reciprocal axes of the conventional cell.", "The remaining notes are on the crystal's structure and ground state.", "In our tests on compounds of Rh, Ir, Pd, Pt or Au with oxygen or a halogen, the gap in r²SCAN+rVV10 was typically 30 to 50% narrower than HSE06's, which may itself be too wide."], "caution": "Some of these results are doubtful; see the notes after them.", "values": {"electron_mass_mₑ": 3.8, "electron_masses_by_direction_mₑ": {"in the ab plane": 3.0, "along c": 7.4}, "electron_density_of_states_mass_mₑ": 12, "effective_density_of_conduction_states_at_300_K_per_cm3": 1.1e+21, "conduction_bottom_at": "near k = (0, 0.37, 0.5)", "distance_to_the_next_conduction_band_eV": 0.83, "hole_mass_mₑ": 4.1, "hole_masses_by_direction_mₑ": {"in the ab plane": 2.8, "along c": "over 50"}, "hole_density_of_states_mass_mₑ": 16, "effective_density_of_valence_states_at_300_K_per_cm3": 1.6e+21, "valence_top_at": "near k = (0.05, 0.1, 0.17)", "distance_to_the_next_valence_band_eV": 1.13}, "structure": {"cell": {"a": 3.134, "c": 23.612}, "sites": [["Pt", "3a", 0, 0, 0], ["O", "6c", 0, 0, 0.2942], ["N", "6c", 0, 0, 0.4768]], "relaxed_in": "r²SCAN+rVV10", "starting_structure": "a calculated one from the Alexandria database"}, "ground_state": {"method": "r²SCAN+rVV10", "program": "dft", "energy_above_hull_meV_per_atom": 73, "magnetic_order": "none"}, "notes_on_the_results": {"notes": ["Holes, whose edge lies at a point near k = (0.05, 0.1, 0.17): 2.75 mₑ in the ab plane and 260 along c, with a harmonic mean of 4.10. Their density-of-states mass, with all bands and valleys, is 15.7 mₑ. At the edge's own wavevector, the next band lies 1.82 eV lower. Among the states within 0.1 eV of the edge, that vertical distance falls to about 1.13 eV.", "The gap of these bands, 2.01 eV, is well under HSE06's with spin–orbit coupling, 3.39, so their edges may be other states than the real ones, or have other shapes."], "on_the_method": {"known_error": "We have no test on bands as narrow as its electrons' and holes', whose masses depend strongly on the functional, and whose real carriers often hop as small polarons."}}, "run_times": {"this_property": ["r²SCAN+rVV10 single point with band energies, 6 runs (5 atoms, 169 k-points): from 5 s (bands at 2 k-points) to 16 s (bands at 320 k-points) on 4 vCPUs (AMD EPYC), summing to 62 s.", "BoltzTraP2, band interpolation and Boltzmann transport (5 atoms, 2 bands, 611 irreducible k-points): 7 s on 4 vCPUs (Intel Xeon).", "Together these used 4.6 vCPU-minutes."]}}